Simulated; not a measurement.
{"property": "hyperfine couplings of a paramagnetic defect, as ESR and ENDOR would see them", "host": "3C-SiC", "formula": "SiC", "defect": "Be on a site of Si", "symbol": "Be_Si", "charge": 0, "spin_S": "1", "method": "Every coupling is calculated by DFT, and not measured, in the plane-wave PAW program VASP 6.6.1 (a patched build), with the tensors as in Szász, Hornos, Marsman and Gali (Phys. Rev. B 88, 075202). Each is under its method's name: the screened hybrid HSE06; DD-PBE0, an unscreened hybrid with a share of 1/ε∞ = 0.153 of exact exchange (with ε∞ from r²SCAN in our DFT code); the meta-GGA r²SCAN; or the GGA PBEsol. With less exact exchange a trapped carrier tends to spread further. The cell has 216 sites, on r²SCAN's lattice from our DFT code, with the Γ point alone, a cutoff of 400 eV and the PAW files Be_sv, C and Si_GW. The starting structure and the spin came from an earlier search over sites, shapes and spins, in r²SCAN and HSE06 in our DFT code. HSE06 relaxed it at that spin, aiming at forces under 0.05 eV/Å. Each method was then made self-consistent at that one structure and spin, from HSE06's orbitals. The contact term includes VASP's perturbative term for the core's polarisation at C, which VASP finds with a GGA's potential in every method. It leaves out the frozen core's polarisation at Si. The calculation is scalar-relativistic, with no spin–orbit coupling, and so has no g shift and no orbital term. It has no vibrations either. Nuclear spins, moments and abundances are from EasySpin's table, after Stone (IAEA INDC(NDS)-0658 and 0650).", "lab_check": "For nuclei other than transition-metal guests' own, the method passed its check against 73 measured couplings of 45 centres: HSE06's median error in a coupling's size was 7%, with 65 within 30%. DD-PBE0's was 7%, r²SCAN's 10% and PBEsol's 19%. HSE06's median error in 16 measured quadrupole couplings' sizes was 8%, and 58 of 71 centres had the point group of their source's model. Signs weren't checked, and many of the measured values were read from abstracts or from others' tables. Another 8 measured centres have no finished calculation.", "known_error": "In tests in HSE06 on a few centres, the largest coupling of the atom with the most spin changed by up to 7% in a cell twice as large (5 centres, in SiC, AlN, Si₃N₄ and HfO₂), by up to 3% with a higher cutoff and finer grids (9 centres), and by under 1% when relaxed further (10). In the first two of those tests, weaker couplings changed by up to 11% and 6%. All of those were at the Γ point. For five more centres in smaller cells of InGaZnO₄, In₂O₃ and ZnO, three of them at a mean-value point, the higher cutoff and finer grids changed none by over 4%. In narrower gaps the spin reaches further, and the errors are larger: for Se⁺ in Si, in PBEsol, 512 sites on a mesh changed the nearest Si's coupling by about 20%, and a weaker one by over a factor of two. Each PAW file was tested on a few small radicals or free ions, against all-electron X2C in PySCF in the same functional, with the coupling's operator by our own code. Each isotope below has VASP's error in a for the worst test with s-like spin, and for the worst with pure p or d spin, whose a comes from polarisation alone, where there was such a test. Those errors are percentages of the all-electron HSE06 value, and a positive one lies on the side away from zero. With p or d spin, much of r²SCAN's and PBEsol's difference from HSE06 in a is this error in the core's treatment, so b and the atoms' spins compare the functionals more fairly. The field gradients weren't tested in that way. Quadrupole couplings of B, Zn, Ga, Ge and In may be somewhat off. Searching 61 defects again, with three times the random moves, found a lower state at 7 of their 183 stable charges (4%).", "definitions": "Couplings are for H = S·A·I, with the state's whole spin S, and include the sign of the isotope's magnetic moment. The isotropic part a is the contact term. The axial part b is half of the dipolar principal value of largest size, so an axial tensor has a + 2b along its axis and a − b across it. At g = 2, 28.0 MHz splits a line by 1 mT. Vzz is the electric field gradient's principal value of largest size, and η is |Vxx − Vyy|/|Vzz|. In the methods other than HSE06, b and Vzz are from the principal values whose axes lie nearest to HSE06's. An atom's spin is the net spin, in electrons, of all the space that is nearer to it than to any other atom, so a vacancy's is shared among its neighbours. The parts by angular momentum are those within its PAW sphere, which misses much of a diffuse orbital and can take in some of a neighbour's. Places are in Å from the defect's middle. They and the axes are in the Cartesian frame of the primitive cell below. A small v is a vacancy.", "notes": ["Another state, with Sz = 0, was relaxed too, and in HSE06 lies 0.03 eV above this one. That one has opposed spins, and so is a mixture of spin states, whose own energies usually lie further apart.", "The quadrupole coupling of Be may be somewhat too large, through its PAW file.", "In r²SCAN the a of Be is a little rough. ", "No mesh was run in this host to show the one k-point's error. In most centres in 4H-SiC a mesh moves some shell's coupling by over a tenth in PBEsol, so some here are probably as rough."], "structure_in_HSE06": {"in_words": "One Be lies on a 4-fold site of Si, with 4 C at 1.78 to 2.11 Å.", "atoms_as_element_x_y_z_spin": ["Be 0.00 0.00 0.00 0.14", "C -0.88 -1.10 1.10 0.13", "C -0.88 1.10 -1.10 0.13", "C 1.34 1.15 1.14 0.48", "C 1.34 -1.14 -1.16 0.48"]}, "spin_on_all_atoms_by_element": {"HSE06": {"Be": 0.14, "C": 1.78, "Si": 0.08}, "DD-PBE0": {"Be": 0.13, "C": 1.77, "Si": 0.1}, "r²SCAN": {"Be": 0.11, "C": 1.81, "Si": 0.07}, "PBEsol": {"Be": 0.11, "C": 1.73, "Si": 0.16}}, "isotopes": {"⁹Be": {"I": "3/2", "γ/2π_MHz/T": -5.983, "Q_barn": 0.0529, "natural_abundance_percent": 100.0, "tests_on_radicals": {"with s-like spin": {"all_electron_a_in_HSE06_MHz": -180, "VASP's_error_percent": {"HSE06": 0, "r²SCAN": -8, "PBEsol": 1}}, "VASP's_error_in_b_in_HSE06_percent": -4}}, "¹³C": {"I": "1/2", "γ/2π_MHz/T": 10.708, "natural_abundance_percent": 1.07, "tests_on_radicals": {"with s-like spin": {"all_electron_a_in_HSE06_MHz": 288, "VASP's_error_percent": {"HSE06": 1, "r²SCAN": 9, "PBEsol": 5}}, "with pure p spin": {"all_electron_a_in_HSE06_MHz": 83.2, "VASP's_error_percent": {"HSE06": 5, "r²SCAN": 40}}, "VASP's_error_in_b_in_HSE06_percent": 3}}, "²⁹Si": {"I": "1/2", "γ/2π_MHz/T": -8.465, "natural_abundance_percent": 4.6832, "tests_on_radicals": {"with s-like spin": {"all_electron_a_in_HSE06_MHz": -416, "VASP's_error_percent": {"HSE06": 1, "r²SCAN": -5, "PBEsol": 2}}, "with pure p spin": {"all_electron_a_in_HSE06_MHz": -145, "VASP's_error_percent": {"HSE06": 3, "r²SCAN": -15, "PBEsol": 8}}, "VASP's_error_in_b_in_HSE06_percent": -1}}}, "about_the_shells": "No symmetry was imposed on the runs. The approximate point group has those of the crystal's operations that keep the nearby atoms within 0.07 Å (0.2 Å in a flexible network, if its bonds match), and the main spins and their couplings within 15%, in HSE06 or on a mesh if one was run. Spins and tensors are averaged over it, since the supercell and its k-point often have less symmetry than the defect. Where they split like nuclei by more than that, the group found is too low. A shell is the nuclei of one element that lie about as far from the defect's middle and whose principal values match within about 5% of the largest, by symmetry or by chance. Its values are their mean, and its place, neighbours and axis are those of one of them. Only the defect's own atoms, those with the most spin and the most strongly coupled are given, and none that lies nearly as close to the defect's image in the next cell. The values are for one frozen structure, whose spin can be gathered on fewer atoms than ESR finds. A real centre that hops or tunnels between like distortions shows their average, and one on another of the host's sites may differ.", "approximate_point_group": "C2v", "shells": [{"nucleus": "⁹Be", "count": 1, "role": "the defect's own", "place_Å": "0.00 0.00 0.00", "from_the_nearest_atom_with_the_most_spin_Å": 2.11, "neighbours": "2 C at 1.78 to 1.79 Å", "spin_on_each_atom": {"HSE06": 0.137, "DD-PBE0": 0.128, "r²SCAN": 0.112, "PBEsol": 0.106}, "spin_in_its_sphere_in_HSE06": {"s": -0.006, "p": 0.07}, "isotropic_a_MHz": {"DD-PBE0": 3.59, "r²SCAN": 4.47}, "axial_b_MHz": {"HSE06": 0.87, "DD-PBE0": 0.77, "r²SCAN": 0.72, "PBEsol": 0.54}, "principal_values_in_HSE06_MHz": [6.72, 4.23, 4.0], "axis_of_b_in_HSE06": "0.00 0.71 -0.71", "quadrupole_coupling_eQVzz/h_MHz": {"HSE06": -1.63, "DD-PBE0": -1.55, "r²SCAN": -1.48, "PBEsol": -1.33}, "η_in_HSE06": 0.37}, {"nucleus": "¹³C", "count": 2, "role": "the one with the most spin in HSE06", "place_Å": "1.34 1.15 1.14", "neighbours": "3 Si at 1.87 Å and 1 Be at 2.11 Å", "spin_on_each_atom": {"HSE06": 0.484, "DD-PBE0": 0.444, "r²SCAN": 0.436, "PBEsol": 0.348}, "spin_in_its_sphere_in_HSE06": {"s": 0.017, "p": 0.26}, "isotropic_a_MHz": {"DD-PBE0": 25.2, "r²SCAN": 41.7}, "core's_part_of_a_in_HSE06_MHz": -26.2, "axial_b_MHz": {"HSE06": 22.0, "DD-PBE0": 20.2, "r²SCAN": 20.2, "PBEsol": 15.0}, "principal_values_in_HSE06_MHz": [73.4, 8.6, 6.15], "axis_of_b_in_HSE06": "0.58 0.58 0.58"}, {"nucleus": "¹³C", "count": 2, "place_Å": "-0.88 1.10 -1.10", "from_the_nearest_atom_with_the_most_spin_Å": 3.16, "neighbours": "1 Be at 1.79 Å and 3 Si at 1.86 to 1.87 Å", "spin_on_each_atom": {"HSE06": 0.125, "DD-PBE0": 0.125, "r²SCAN": 0.123, "PBEsol": 0.114}, "spin_in_its_sphere_in_HSE06": {"s": 0.005, "p": 0.074}, "isotropic_a_MHz": {"DD-PBE0": 9.23, "r²SCAN": 14.1}, "axial_b_MHz": {"HSE06": 5.18, "DD-PBE0": 5.02, "r²SCAN": 4.92, "PBEsol": 4.03}, "principal_values_in_HSE06_MHz": [21.5, 4.38], "axis_of_b_in_HSE06": "0.88 -0.33 0.33"}, {"nucleus": "²⁹Si", "count": 4, "place_Å": "2.37 0.03 -2.19", "from_the_nearest_atom_with_the_most_spin_Å": 1.87, "neighbours": "4 C at 1.87 to 1.90 Å", "spin_on_each_atom": {"HSE06": 0.004, "DD-PBE0": 0.005, "r²SCAN": 0.002, "PBEsol": 0.007}, "spin_in_its_sphere_in_HSE06": {"s": -0.003, "p": -0.004, "d": 0.008}, "isotropic_a_MHz": {"DD-PBE0": 10.9, "r²SCAN": 11.5}, "axial_b_MHz": {"HSE06": -0.54, "DD-PBE0": -0.52, "r²SCAN": -0.48, "PBEsol": -0.41}, "principal_values_in_HSE06_MHz": [13.3, 12.6], "axis_of_b_in_HSE06": "-0.59 -0.42 0.69"}, {"nucleus": "²⁹Si", "count": 2, "place_Å": "0.17 -2.18 -2.19", "from_the_nearest_atom_with_the_most_spin_Å": 1.87, "neighbours": "4 C at 1.87 to 1.90 Å", "spin_on_each_atom": {"HSE06": 0.006, "DD-PBE0": 0.008, "r²SCAN": 0.005, "PBEsol": 0.012}, "spin_in_its_sphere_in_HSE06": {"s": -0.002, "p": -0.003, "d": 0.009}, "isotropic_a_MHz": {"DD-PBE0": 9.81, "r²SCAN": 10.2}, "axial_b_MHz": {"HSE06": -0.76, "DD-PBE0": -0.8, "r²SCAN": -0.76, "PBEsol": -0.79}, "principal_values_in_HSE06_MHz": [11.7, 9.78], "axis_of_b_in_HSE06": "0.55 0.59 0.59"}, {"nucleus": "¹³C", "count": 2, "place_Å": "1.29 3.27 3.27", "from_the_nearest_atom_with_the_most_spin_Å": 3.0, "neighbours": "4 Si at 1.89 to 1.90 Å", "spin_on_each_atom": {"HSE06": 0.049, "DD-PBE0": 0.05, "r²SCAN": 0.051, "PBEsol": 0.05}, "spin_in_its_sphere_in_HSE06": {"s": 0.003, "p": 0.029}, "isotropic_a_MHz": {"DD-PBE0": 4.93, "r²SCAN": 6.93}, "core's_part_of_a_in_HSE06_MHz": -2.98, "axial_b_MHz": {"HSE06": 2.74, "DD-PBE0": 2.77, "r²SCAN": 2.83, "PBEsol": 2.59}, "principal_values_in_HSE06_MHz": [11.0, 2.86], "axis_of_b_in_HSE06": "0.34 0.67 0.67"}, {"nucleus": "¹³C", "count": 4, "place_Å": "3.46 -1.09 -3.28", "from_the_nearest_atom_with_the_most_spin_Å": 3.0, "neighbours": "4 Si at 1.89 to 1.90 Å", "spin_on_each_atom": {"HSE06": 0.047, "DD-PBE0": 0.047, "r²SCAN": 0.048, "PBEsol": 0.045}, "spin_in_its_sphere_in_HSE06": {"s": 0.002, "p": 0.029}, "isotropic_a_MHz": {"DD-PBE0": 4.34, "r²SCAN": 6.11}, "core's_part_of_a_in_HSE06_MHz": -2.87, "axial_b_MHz": {"HSE06": 2.68, "DD-PBE0": 2.68, "r²SCAN": 2.73, "PBEsol": 2.44}, "principal_values_in_HSE06_MHz": [10.4, 2.34, 2.26], "axis_of_b_in_HSE06": "0.67 -0.32 -0.67"}, {"nucleus": "²⁹Si", "count": 2, "place_Å": "0.19 2.18 -2.18", "from_the_nearest_atom_with_the_most_spin_Å": 3.66, "neighbours": "4 C at 1.86 to 1.89 Å", "spin_on_each_atom": {"HSE06": 0.0, "DD-PBE0": 0.0, "r²SCAN": 0.0, "PBEsol": 0.002}, "spin_in_its_sphere_in_HSE06": {"s": -0.001, "d": 0.002}, "isotropic_a_MHz": {"DD-PBE0": 3.31, "r²SCAN": 3.88}, "axial_b_MHz": {"HSE06": -0.28, "DD-PBE0": -0.27, "r²SCAN": -0.21, "PBEsol": -0.23}, "principal_values_in_HSE06_MHz": [3.83, 3.61, 2.88], "axis_of_b_in_HSE06": "0.27 0.68 -0.68"}], "zero_field_splitting": {"about": "It's for H = D(Sz² − S(S+1)/3) + E(Sx² − Sy²), and has only the electrons' magnetic dipole interaction, in one spin-polarised determinant. That leaves out spin–orbit coupling, which matters beside heavier atoms, or where two spins share one atom or a diatomic. It isn't corrected for spin contamination, which can change it by tens of per cent. A D or an E under about 150 MHz can be wholly the supercell's, and where E is near D/3, D's sign means little. Unless symmetry makes it zero, a small E beside a large D is rough, and is given only as a bound. It missed its check against 8 measured centres in diamond, SiC and h-BN: HSE06's median error in D's size was 42%, with 6 too large, and PBEsol's was 23%.", "D_MHz": {"HSE06": 1973, "DD-PBE0": 1772, "r²SCAN": 1805, "PBEsol": 1374}, "size_of_E_MHz": {"HSE06": 642, "DD-PBE0": 518, "r²SCAN": 490, "PBEsol": 309}, "axis_in_HSE06": "0.00 0.71 -0.71"}, "agreement_between_methods": {"about": "Each is against HSE06. The overlap is 1 − Σ|s − s′|/Σ(|s| + |s′|) over all atoms, and is 1 where their spins are the same. The counts and the mean are over the shells above that have a principal value of 5 MHz or more in HSE06, and the mean is of the changes' sizes, in the principal value whose axis lies nearest to that of HSE06's largest.", "DD-PBE0": {"overlap_of_the_atoms'_spins": 0.96, "shells_with_the_same_sign_of_a": "7 of 7", "same_strongest_shell": true, "mean_change_in_the_largest_principal_value_percent": 12}, "r²SCAN": {"overlap_of_the_atoms'_spins": 0.93, "shells_with_the_same_sign_of_a": "7 of 7", "same_strongest_shell": true, "mean_change_in_the_largest_principal_value_percent": 11}, "PBEsol": {"overlap_of_the_atoms'_spins": 0.84, "shells_with_the_same_sign_of_a": "7 of 7", "same_strongest_shell": true, "mean_change_in_the_largest_principal_value_percent": 36}}, "host_crystal": {"space_group": "F-43m", "primitive_cell_Å": ["2.1783 -2.1783 0.0000", "-2.1783 0.0000 -2.1783", "2.1783 2.1783 0.0000"], "supercell_matrix": [[-3, 0, 3], [-3, 0, -3], [-3, -6, -3]], "nearest_image_Å": 13.1}, "run_times": ["a rough start in PBEsol or PBEsol+U, an HSE06 relaxation, and the couplings in HSE06 and then in the three other methods, in VASP (216 atoms): 18,154 s on 16 vCPUs (AMD EPYC).", "a rough start in PBEsol or PBEsol+U and an HSE06 relaxation of the other state, in VASP (216 atoms): 8,462 s on 16 vCPUs (AMD EPYC)."]}